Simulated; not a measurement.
{"formula": "Ba2HfSe4", "space_group": "I4/mmm", "property": "Seebeck coefficient against doping and temperature", "of": {"carriers": "electrons"}, "method": {"name": "Boltzmann equation at a constant relaxation time, on HSE06's bands with spin–orbit coupling, as our own script fitted them to its levels and r²SCAN's", "program": "The DFT code and BoltzTraP2 26.3.1", "known_error": "In our tests on 16 doped crystals with gaps under 1 eV in r²SCAN, it missed 66 measured coefficients by 20 μV/K in the median, and nine in ten by under 70. Our checks add no k-points between the lines that a note describes, so a value can occasionally be off by several times what they show, above all where many bands cross near an edge, as in a supercell."}, "notes": ["Each mass is that of one parabolic band with as many electrons and the same conductivity or Seebeck coefficient. Those are of the electrons alone, and count the undoped crystal's own among them.", "While one sign of carrier conducts, the coefficient depends on how the relaxation time changes with energy, and not on its length. The second set of values has scattering in proportion to the density of states, which in doped crystals missed measurements by more, nearly always falling short, and sometimes had the wrong sign.", "The highest power factor is sought among the dopings of 10¹⁷ to 10²¹ per cm³ that give the coefficient the carriers' own sign, and leave the Fermi level within 0.5 eV of the gap.", "Doping only moves the Fermi level in the static crystal's bands, which is crude at 10²¹ per cm³. Phonon drag and polarons are left out, and whether the crystal can be so doped or so heated isn't calculated."], "caution": "Some of these results are doubtful; see the notes after them.", "structure": {"cell": {"a": 5.135, "c": 16.347}, "sites": [["Ba", "4e", 0, 0, 0.3585], ["Hf", "2a", 0, 0, 0], ["Se", "4c", 0, 0.5, 0], ["Se", "4e", 0, 0, 0.1643]], "relaxed_in": "r²SCAN+rVV10", "starting_structure": "a calculated one from the Alexandria database"}, "values": {"net_doping_per_cm3": [1e+18, 1e+19, 1e+20, 1e+21], "seebeck_coefficient_microvolt_per_K": {"300 K": [-428, -230, -56, null], "600 K": [-489, -291, -102, null], "900 K": [-519, -327, -134, null]}, "seebeck_coefficient_with_scattering_by_density_of_states_microvolt_per_K": {"300 K": [-420, -224, -50, null], "600 K": [-480, -282, -91, null], "900 K": [-512, -315, -120, null]}, "seebeck_coefficient_by_axis_microvolt_per_K": {"a": {"300 K": [-428, -230, -56, null], "600 K": [-489, -291, -102, null], "900 K": [-521, -327, -134, null]}, "c": {"300 K": [null, null, null, null], "600 K": [null, null, null, null], "900 K": [null, null, null, null]}}, "conductivity_over_relaxation_time_1e18_per_ohm_m_s": {"300 K": [0.12, 1.2, 11, null], "600 K": [0.11, 1.1, 10, null], "900 K": [0.11, 1.1, 10, null]}, "conductivity_over_relaxation_time_by_axis_1e18_per_ohm_m_s": {"a": {"300 K": [0.18, 1.8, 16, null], "600 K": [0.17, 1.7, 16, null], "900 K": [0.16, 1.6, 15, null]}, "c": {"300 K": [null, null, null, null], "600 K": [null, null, null, null], "900 K": [null, null, null, null]}}, "undoped_seebeck_coefficient_microvolt_per_K": {"600 K": -583, "900 K": -427}, "undoped_seebeck_coefficient_with_scattering_by_density_of_states_microvolt_per_K": {"600 K": -966, "900 K": -664}, "undoped_seebeck_coefficient_by_axis_microvolt_per_K": {"a": {"600 K": -771, "900 K": -534}, "c": {"600 K": 1226, "900 K": 909}}, "undoped_conductivity_over_relaxation_time_1e18_per_ohm_m_s": {"600 K": 0.00025, "900 K": 0.017}, "undoped_conductivity_over_relaxation_time_by_axis_1e18_per_ohm_m_s": {"a": {"600 K": 0.00034, "900 K": 0.023}, "c": {"600 K": 7e-05, "900 K": 0.0037}}, "undoped_carriers_of_each_sign_per_cm3": {"600 K": 1800000000000000.0, "900 K": 1.3e+17}, "fermi_level_above_the_conduction_band_bottom_eV": {"300 K": [-0.07, -0.01, 0.13, null], "600 K": [-0.19, -0.06, 0.12, null], "900 K": [-0.32, -0.13, 0.1, null]}, "conductivity_mass_in_electron_masses": {"300 K": [0.24, 0.24, 0.26, null], "600 K": [0.25, 0.25, 0.27, null], "900 K": [0.26, 0.26, 0.28, null]}, "seebeck_mass_in_electron_masses": {"300 K": [0.6, 0.58, 0.41, null], "600 K": [0.48, 0.47, 0.39, null], "900 K": [0.43, 0.42, 0.37, null]}, "highest_power_factor_over_relaxation_time_1e10_W_per_m_K2_s": {"300 K": 7.0, "600 K": 13, "900 K": 19}, "doping_at_that_power_factor_per_cm3": {"300 K": 2e+19, "600 K": 4e+19, "900 K": 6e+19}, "seebeck_coefficient_at_that_power_factor_microvolt_per_K": {"300 K": -169, "600 K": -171, "900 K": -171}, "gap_of_these_bands_eV": 1.12}, "ground_state": {"method": "r²SCAN+rVV10", "program": "dft", "energy_above_hull_meV_per_atom": 40, "magnetic_order": "none"}, "notes_on_the_results": {"notes": ["The bands are r²SCAN's, corrected by a fit to HSE06's own levels at 36 k-points. Near the edges the fit misses a point that is left out of it by about 3 meV, on average.", "The bands have a gap of 1.12 eV, against a gap of 0.79 eV in r²SCAN with spin–orbit coupling.", "Within 0.3 eV of their bottom, the conduction bands have minima at Γ (one valley).", "The sums count the calculated bands' states within 1.2 eV of the band edges, with BoltzTraP2's limit on the Fermi function's argument (fd._FD_XMAX) set to 60. For the second set, our script finds the mean squared velocity at each energy in bins of 0.005 meV, on up to eight randomly shifted k-meshes.", "BoltzTraP2 interpolated the bands from 404 k-points that symmetry leaves distinct, and misses further points near the edges by about 1 meV. The crystal's lattice planes lie up to 8.2 Å apart, so each k-point near a band edge was put on a line of 16 across the zone, at right angles to those planes. As a check, the sums were repeated with lines of half as many, and with a Fourier series that is smoother from one line to the next, each time with other random shifts. That changes the given tables of Seebeck coefficients and conductivities by 5% or less, with a coefficient's size taken as at least 86 μV/K and at most 500. The values along an axis are null wherever it conducts under 2% as well as the best, since the fit's errors of a few meV can exceed the bands' own dispersion along it.", "The undoped values hang on the gap, and the coefficient above all on the assumption that electrons and holes have the same relaxation time. At 600 K they hold only for a perfect crystal, since a real one's defects can outnumber so few carriers. At 300 K so few carriers cross the gap that they aren't given.", "A Seebeck coefficient is also null where the Fermi level would lie over 0.5 eV beyond the gap, which wasn't calculated.", "The values without an axis are for grains of all orientations side by side. It can conduct under 5% as well along c as it does at best, so the coefficient there is of little use, and a few carriers of the other sign can set it.", "The remaining notes are on the crystal's structure and ground state.", "At its size, the gap in r²SCAN+rVV10 is typically 20 to 40% too narrow, by our tests, and can be under half the real one."]}, "run_times": {"this_property": ["r²SCAN single point, 2 runs (7 atoms): 7 s (75 k-points) and 9 s (200 k-points) on 4 vCPUs (AMD EPYC).", "r²SCAN single point with band energies, 4 runs (7 atoms, 100 k-points): from 7 s (bands at 14 k-points) to 16 s (bands at 61 k-points) on 4 vCPUs (AMD EPYC), summing to 46 s.", "r²SCAN+SOC single point with band energies, 4 runs (7 atoms, 100 k-points): from 13 s (bands at 27 k-points) to 31 s (bands at 106 k-points) on 16 vCPUs, summing to 79 s.", "r²SCAN+SOC single point with band energies (7 atoms, 100 k-points, bands at 6 k-points): 36 s on 4 vCPUs (Intel Xeon).", "Gaussian-process model of a hybrid's correction to the bands, 3 runs: 1 s each on 4 vCPUs (AMD EPYC), summing to 3 s.", "HSE06+SOC single point with band energies, 2 runs (7 atoms, 25 k-points, light settings): 46 s (bands at 18 k-points) and 89 s (bands at 12 k-points) on 16 vCPUs.", "r²SCAN+SOC single point with band energies, 2 runs (7 atoms, 100 k-points, bands at 105 k-points): 42 to 43 s each on 16 vCPUs (Intel Xeon).", "BoltzTraP2, band interpolation and Boltzmann transport, 3 runs (7 atoms, 8 bands): from 14 s to 27 s (both of those: 404 irreducible k-points) on 4 vCPUs (AMD EPYC), summing to 60 s.", "BoltzTraP2, band interpolation and search for valleys (7 atoms, 8 bands, 200 irreducible k-points): 8 s on 4 vCPUs (AMD EPYC).", "Together these used 91 vCPU-minutes."]}}